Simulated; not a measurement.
{"series": "the reactions of one O vacancy (at O101, a vacancy of O) in a stack of amorphous Al₂O₃ on amorphous InGaZnO₄, by the reagent", "what_changes": "the reagent", "about": "These values are gathered from the members' own records, and the series may have further members that aren't given here. A pair of members is compared in the methods that have both. The methods disagree on it if two put it in opposite orders, each by more than any stated margin, and it's otherwise too close to tell if one is within that margin. Signs are counted likewise. A percentage is null where the mean size is within the margin. Agreement between methods doesn't show that they're right.", "quantities": [{"quantity": "the barrier from the start, in eV", "methods_and_checks": [{"for": ["H that leaves", "a proton that strips its H"], "about": "Plane-wave PAW DFT, with waves that fade out about a cutoff of 510 eV and end at 561, the one k-point (¼, ¼, ¼) and 0.01 eV of Gaussian smearing. A learned potential proposed each route, and r²SCAN and HSE06 each relaxed its ends and its elastic band, unless a member's note says otherwise. The other hybrids are single points on HSE06's path, and the other functionals on r²SCAN's. Each member has its own lowest route, so the partner atoms can differ, as well as what the series changes. A route has a start and an end. Each is this route's own local minimum, with the reactants or the products side by side, and their lowest form can lie well under it. Against 10 measured activation energies of H₂'s reaction with dangling bonds and of the H's loss, with zero-point terms, HSE06 was 0.35 eV off on average (16% of their size). That missed our marks, but beat predicting no change between like cases. The others' mean misses were: HISS 0.36 eV (17%), r²SCAN 0.39 eV (18%). At the Si and Ge of a channel, its barriers counted from H₂ in the gas were on average 0.33 eV too low (21%), and its energies to free an H atom 0.48 eV too high (18%). Some of the measured barriers count from H₂ dissolved in the oxide, which could move that first error by 0.1 eV (6%) either way. Those are all in Si, SiGe, SiC or SiO₂, and no other material's, passivant's or step's energy was checked."}, {"for": ["H₂"], "about": "Plane-wave PAW DFT, with waves that fade out about a cutoff of 510 eV and end at 561, the one k-point (¼, ¼, ¼) and 0.01 eV of Gaussian smearing. A learned potential proposed each route, and r²SCAN and HSE06 each relaxed its ends and its elastic band, unless a member's note says otherwise. The other hybrids are single points on HSE06's path, and the other functionals on r²SCAN's. Each member has its own lowest route, so the partner atoms can differ, as well as what the series changes. A route has a start and an end. Each is this route's own local minimum, with the reactants or the products side by side, and their lowest form can lie well under it. A site alone was relaxed once from the clean stack's structure, with no search for lower forms. Against 10 measured activation energies of H₂'s reaction with dangling bonds and of the H's loss, with zero-point terms, HSE06 was 0.35 eV off on average (16% of their size). That missed our marks, but beat predicting no change between like cases. The others' mean misses were: HISS 0.36 eV (17%), r²SCAN 0.39 eV (18%). At the Si and Ge of a channel, its barriers counted from H₂ in the gas were on average 0.33 eV too low (21%), and its energies to free an H atom 0.48 eV too high (18%). Some of the measured barriers count from H₂ dissolved in the oxide, which could move that first error by 0.1 eV (6%) either way. Those are all in Si, SiGe, SiC or SiO₂, and no other material's, passivant's or step's energy was checked."}], "members": [{"member": "H that leaves", "note": "The step is H in the O vacancy → the vacancy + H on a nearby anion, in a cell of charge +1. In r²SCAN another route's start, with the reactants placed otherwise, lies 0.28 eV under this one's, so the barrier from there is that much higher. In r²SCAN another route's end, with the products placed otherwise, lies 0.52 eV under this one's, so the barrier from there is that much higher. The two paths differ in whether Al179–O216 changes, so some of the functionals' spread may come from that.", "HSE06": 1.87, "HISS": 2.14, "r²SCAN": 1.82}, {"member": "H₂", "note": "The step is the O vacancy + H₂ → 2 H on its cations. In HSE06 and r²SCAN an atom over 5 Å away moves by over 0.4 Å between the ends, so the energies may include a change in the stack itself. The two paths differ in whether In21–O72 and O139–Al141 change, so some of the functionals' spread may come from that.", "HSE06": 1.11, "HISS": 1.22, "r²SCAN": 1.12, "r²SCAN+rVV10": 1.14, "RPBE": 1.05}, {"member": "a proton that strips its H", "note": "The step is H in the O vacancy + H on a nearby anion → the vacancy + H₂, in a cell of charge +2. In HSE06 and r²SCAN an atom over 5 Å away moves by over 0.4 Å between the ends, so the energies may include a change in the stack itself.", "HSE06": 1.15, "HISS": 1.29, "r²SCAN": 1.1}], "agreement": {"margin": 0.05, "all methods": {"on_each_member's_sign": {"agree": 3, "disagree": 0}, "on_each_pair's_order": {"agree": 2, "disagree": 0, "too_close_to_tell": 1}}, "HISS against HSE06": {"on_each_member's_sign": {"agree": 3, "disagree": 0}, "on_each_pair's_order": {"agree": 2, "disagree": 0, "too_close_to_tell": 1}, "mean_difference": 0.173, "mean_absolute_difference_as_percent_of_the_mean_size": 12.6, "mean_absolute_difference_in_changes_between_members_as_percent_of_their_mean_size": 21.1}, "r²SCAN against HSE06": {"on_each_member's_sign": {"agree": 3, "disagree": 0}, "on_each_pair's_order": {"agree": 2, "disagree": 0, "too_close_to_tell": 1}, "mean_difference": -0.03, "mean_absolute_difference_as_percent_of_the_mean_size": 2.7, "mean_absolute_difference_in_changes_between_members_as_percent_of_their_mean_size": 7.9}}}, {"quantity": "the reverse barrier, in eV", "methods_and_checks": [{"for": ["H that leaves", "a proton that strips its H"], "about": "Plane-wave PAW DFT, with waves that fade out about a cutoff of 510 eV and end at 561, the one k-point (¼, ¼, ¼) and 0.01 eV of Gaussian smearing. A learned potential proposed each route, and r²SCAN and HSE06 each relaxed its ends and its elastic band, unless a member's note says otherwise. The other hybrids are single points on HSE06's path, and the other functionals on r²SCAN's. Each member has its own lowest route, so the partner atoms can differ, as well as what the series changes. A route has a start and an end. Each is this route's own local minimum, with the reactants or the products side by side, and their lowest form can lie well under it. Against 10 measured activation energies of H₂'s reaction with dangling bonds and of the H's loss, with zero-point terms, HSE06 was 0.35 eV off on average (16% of their size). That missed our marks, but beat predicting no change between like cases. The others' mean misses were: HISS 0.36 eV (17%), r²SCAN 0.39 eV (18%). At the Si and Ge of a channel, its barriers counted from H₂ in the gas were on average 0.33 eV too low (21%), and its energies to free an H atom 0.48 eV too high (18%). Some of the measured barriers count from H₂ dissolved in the oxide, which could move that first error by 0.1 eV (6%) either way. Those are all in Si, SiGe, SiC or SiO₂, and no other material's, passivant's or step's energy was checked."}, {"for": ["H₂"], "about": "Plane-wave PAW DFT, with waves that fade out about a cutoff of 510 eV and end at 561, the one k-point (¼, ¼, ¼) and 0.01 eV of Gaussian smearing. A learned potential proposed each route, and r²SCAN and HSE06 each relaxed its ends and its elastic band, unless a member's note says otherwise. The other hybrids are single points on HSE06's path, and the other functionals on r²SCAN's. Each member has its own lowest route, so the partner atoms can differ, as well as what the series changes. A route has a start and an end. Each is this route's own local minimum, with the reactants or the products side by side, and their lowest form can lie well under it. A site alone was relaxed once from the clean stack's structure, with no search for lower forms. Against 10 measured activation energies of H₂'s reaction with dangling bonds and of the H's loss, with zero-point terms, HSE06 was 0.35 eV off on average (16% of their size). That missed our marks, but beat predicting no change between like cases. The others' mean misses were: HISS 0.36 eV (17%), r²SCAN 0.39 eV (18%). At the Si and Ge of a channel, its barriers counted from H₂ in the gas were on average 0.33 eV too low (21%), and its energies to free an H atom 0.48 eV too high (18%). Some of the measured barriers count from H₂ dissolved in the oxide, which could move that first error by 0.1 eV (6%) either way. Those are all in Si, SiGe, SiC or SiO₂, and no other material's, passivant's or step's energy was checked."}], "members": [{"member": "H that leaves", "note": "The step is H in the O vacancy → the vacancy + H on a nearby anion, in a cell of charge +1. In r²SCAN another route's start, with the reactants placed otherwise, lies 0.28 eV under this one's, so the barrier from there is that much higher. In r²SCAN another route's end, with the products placed otherwise, lies 0.52 eV under this one's, so the barrier from there is that much higher. The two paths differ in whether Al179–O216 changes, so some of the functionals' spread may come from that.", "HSE06": 0.94, "HISS": 1.09, "r²SCAN": 0.81}, {"member": "H₂", "note": "The step is the O vacancy + H₂ → 2 H on its cations. In HSE06 and r²SCAN an atom over 5 Å away moves by over 0.4 Å between the ends, so the energies may include a change in the stack itself. The two paths differ in whether In21–O72 and O139–Al141 change, so some of the functionals' spread may come from that.", "HSE06": 1.23, "HISS": 1.5, "r²SCAN": 1.17, "r²SCAN+rVV10": 1.16, "RPBE": 0.83}, {"member": "a proton that strips its H", "note": "The step is H in the O vacancy + H on a nearby anion → the vacancy + H₂, in a cell of charge +2. In HSE06 and r²SCAN an atom over 5 Å away moves by over 0.4 Å between the ends, so the energies may include a change in the stack itself.", "HSE06": 0.08, "HISS": 0.14, "r²SCAN": 0.05}], "agreement": {"margin": 0.05, "all methods": {"on_each_member's_sign": {"agree": 2, "disagree": 0, "too_close_to_tell": 1}, "on_each_pair's_order": {"agree": 3, "disagree": 0}}, "HISS against HSE06": {"on_each_member's_sign": {"agree": 3, "disagree": 0}, "on_each_pair's_order": {"agree": 3, "disagree": 0}, "mean_difference": 0.16, "mean_absolute_difference_as_percent_of_the_mean_size": 21.3, "mean_absolute_difference_in_changes_between_members_as_percent_of_their_mean_size": 18.3}, "r²SCAN against HSE06": {"on_each_member's_sign": {"agree": 2, "disagree": 0, "too_close_to_tell": 1}, "on_each_pair's_order": {"agree": 3, "disagree": 0}, "mean_difference": -0.0733, "mean_absolute_difference_as_percent_of_the_mean_size": 9.8, "mean_absolute_difference_in_changes_between_members_as_percent_of_their_mean_size": 8.7}}}, {"quantity": "the reaction energy, in eV", "methods_and_checks": [{"for": ["H that leaves", "a proton that strips its H"], "about": "Plane-wave PAW DFT, with waves that fade out about a cutoff of 510 eV and end at 561, the one k-point (¼, ¼, ¼) and 0.01 eV of Gaussian smearing. A learned potential proposed each route, and r²SCAN and HSE06 each relaxed its ends and its elastic band, unless a member's note says otherwise. The other hybrids are single points on HSE06's path, and the other functionals on r²SCAN's. Each member has its own lowest route, so the partner atoms can differ, as well as what the series changes. A route has a start and an end. Each is this route's own local minimum, with the reactants or the products side by side, and their lowest form can lie well under it. Against 10 measured activation energies of H₂'s reaction with dangling bonds and of the H's loss, with zero-point terms, HSE06 was 0.35 eV off on average (16% of their size). That missed our marks, but beat predicting no change between like cases. The others' mean misses were: HISS 0.36 eV (17%), r²SCAN 0.39 eV (18%). At the Si and Ge of a channel, its barriers counted from H₂ in the gas were on average 0.33 eV too low (21%), and its energies to free an H atom 0.48 eV too high (18%). Some of the measured barriers count from H₂ dissolved in the oxide, which could move that first error by 0.1 eV (6%) either way. Those are all in Si, SiGe, SiC or SiO₂, and no other material's, passivant's or step's energy was checked."}, {"for": ["H₂"], "about": "Plane-wave PAW DFT, with waves that fade out about a cutoff of 510 eV and end at 561, the one k-point (¼, ¼, ¼) and 0.01 eV of Gaussian smearing. A learned potential proposed each route, and r²SCAN and HSE06 each relaxed its ends and its elastic band, unless a member's note says otherwise. The other hybrids are single points on HSE06's path, and the other functionals on r²SCAN's. Each member has its own lowest route, so the partner atoms can differ, as well as what the series changes. A route has a start and an end. Each is this route's own local minimum, with the reactants or the products side by side, and their lowest form can lie well under it. A site alone was relaxed once from the clean stack's structure, with no search for lower forms. Against 10 measured activation energies of H₂'s reaction with dangling bonds and of the H's loss, with zero-point terms, HSE06 was 0.35 eV off on average (16% of their size). That missed our marks, but beat predicting no change between like cases. The others' mean misses were: HISS 0.36 eV (17%), r²SCAN 0.39 eV (18%). At the Si and Ge of a channel, its barriers counted from H₂ in the gas were on average 0.33 eV too low (21%), and its energies to free an H atom 0.48 eV too high (18%). Some of the measured barriers count from H₂ dissolved in the oxide, which could move that first error by 0.1 eV (6%) either way. Those are all in Si, SiGe, SiC or SiO₂, and no other material's, passivant's or step's energy was checked."}], "members": [{"member": "H that leaves", "note": "The step is H in the O vacancy → the vacancy + H on a nearby anion, in a cell of charge +1. In r²SCAN another route's start, with the reactants placed otherwise, lies 0.28 eV under this one's, so the barrier from there is that much higher. In r²SCAN another route's end, with the products placed otherwise, lies 0.52 eV under this one's, so the barrier from there is that much higher. The two paths differ in whether Al179–O216 changes, so some of the functionals' spread may come from that.", "HSE06": 0.93, "HISS": 1.04, "r²SCAN": 1.01}, {"member": "H₂", "note": "The step is the O vacancy + H₂ → 2 H on its cations. In HSE06 and r²SCAN an atom over 5 Å away moves by over 0.4 Å between the ends, so the energies may include a change in the stack itself. The two paths differ in whether In21–O72 and O139–Al141 change, so some of the functionals' spread may come from that.", "HSE06": -0.12, "HISS": -0.28, "r²SCAN": -0.05, "r²SCAN+rVV10": -0.02, "RPBE": 0.22}, {"member": "a proton that strips its H", "note": "The step is H in the O vacancy + H on a nearby anion → the vacancy + H₂, in a cell of charge +2. In HSE06 and r²SCAN an atom over 5 Å away moves by over 0.4 Å between the ends, so the energies may include a change in the stack itself.", "HSE06": 1.07, "HISS": 1.15, "r²SCAN": 1.06}], "agreement": {"margin": 0.05, "all methods": {"on_each_member's_sign": {"agree": 2, "disagree": 1}, "on_each_pair's_order": {"agree": 2, "disagree": 0, "too_close_to_tell": 1}}, "HISS against HSE06": {"on_each_member's_sign": {"agree": 3, "disagree": 0}, "on_each_pair's_order": {"agree": 3, "disagree": 0}, "mean_difference": 0.01, "mean_absolute_difference_as_percent_of_the_mean_size": 16.5, "mean_absolute_difference_in_changes_between_members_as_percent_of_their_mean_size": 22.7}, "r²SCAN against HSE06": {"on_each_member's_sign": {"agree": 2, "disagree": 0, "too_close_to_tell": 1}, "on_each_pair's_order": {"agree": 2, "disagree": 0, "too_close_to_tell": 1}, "mean_difference": 0.0467, "mean_absolute_difference_as_percent_of_the_mean_size": 7.5, "mean_absolute_difference_in_changes_between_members_as_percent_of_their_mean_size": 7.6}}}]}